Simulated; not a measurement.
{"formula": "Pd(AsF6)2", "space_group": "P-1", "property": "dielectric response", "method": {"name": "r²SCAN perturbation theory for the field, and r²SCAN+rVV10 finite displacements for the vibrations, at 0 K", "program": "dft", "known_error": "In our tests against measurements, in r²SCAN, electronic permittivities under 5, in transition metals' compounds, were typically 10% off (4 crystals), and static ones under 20 were 4% off (85, mostly measured at room temperature)."}, "notes": ["In our tests on crystals that have gaps under 1.5 eV and no Pb or Bi, the electronic permittivity was up to 40% off.", "The indices and the reflectance, at normal incidence, hold well below the gap and above the vibrations, and the polarisability is by Clausius and Mossotti's relation. A single permittivity is a mean over directions, and the single index and the reflectance follow from the mean electronic permittivity. The principal indices are listed lowest first, and the birefringence is their spread.", "Tensors have x along a and y in the plane of a and b, and a Born tensor is that of the atom at its site's listed position, with a row for each direction of the field. An element's sites are numbered in the structure's order.", "The listed frequencies are harmonic, at Γ and transverse, with each degenerate set given once. Stability away from Γ wasn't calculated.", "The remaining notes are on the crystal's structure and ground state.", "A crystal with this formula and space group has been made, but this one began from another, predicted structure, and needn't have the same arrangement of atoms."], "caution": "Some of these results are doubtful; see the notes after them.", "structure": {"cell": {"a": 5.056, "b": 5.065, "c": 8.264, "alpha": 86.21, "beta": 76.09, "gamma": 68.38}, "sites": [["Pd", "1a", 0, 0, 0], ["As", "2i", 0.4746, 0.7658, 0.2693], ["F", "2i", 0.2821, 0.2011, 0.9362], ["F", "2i", 0.238, 0.7152, 0.4391], ["F", "2i", 0.2898, 0.1808, 0.6335], ["F", "2i", 0.26, 0.7094, 0.1282], ["F", "2i", 0.2783, 0.1189, 0.2596], ["F", "2i", 0.3293, 0.59, 0.7641]], "relaxed_in": "r²SCAN+rVV10", "starting_structure": "a guess, made by putting other elements into another crystal's structure, and relaxing or resizing it with learned potentials"}, "values": {"static_permittivity": 4.18, "electronic_permittivity": 2.43, "ionic_permittivity": 1.75, "refractive_index": 1.56, "principal_refractive_indices": [1.484, 1.572, 1.62], "birefringence": 0.136, "reflectance_below_the_gap": 0.048, "electronic_polarisability_Å3_per_formula_unit": 14.7, "static_permittivity_tensor": [[5.09, 0.06, 0.01], [0.06, 3.49, -0.48], [0.01, -0.48, 3.95]], "electronic_permittivity_tensor": [[2.6, -0.06, 0], [-0.06, 2.44, -0.12], [0, -0.12, 2.26]], "born_charges_e": [{"site": "Pd", "mean": 2.02, "tensor": [[2.67, -0.12, 0.22], [0.11, 1.94, -0.46], [-0.08, -0.69, 1.45]]}, {"site": "As", "mean": 4.15, "tensor": [[4.5, 0.19, -0.27], [-0.11, 3.59, -0.61], [0.2, 0.07, 4.36]]}, {"site": "F1", "mean": -0.99, "tensor": [[-1.4, -0.42, 0.83], [-0.42, -0.58, 0.32], [0.53, 0.19, -0.99]]}, {"site": "F2", "mean": -0.78, "tensor": [[-0.72, -0.04, 0.18], [-0.01, -0.57, 0.12], [0.26, 0.08, -1.05]]}, {"site": "F3", "mean": -0.76, "tensor": [[-0.93, -0.09, -0.1], [-0.11, -0.57, 0.01], [-0.25, -0.05, -0.79]]}, {"site": "F4", "mean": -1.01, "tensor": [[-1.41, 0.28, -0.76], [0.36, -0.68, 0.35], [-0.62, 0.18, -0.93]]}, {"site": "F5", "mean": -0.76, "tensor": [[-0.7, 0.11, -0.03], [0.08, -0.92, 0.09], [-0.05, -0.03, -0.65]]}, {"site": "F6", "mean": -0.86, "tensor": [[-0.67, 0.02, 0.04], [0.15, -1.23, -0.04], [-0.03, -0.1, -0.68]]}], "infrared_active_frequencies_cm-1": [72, 109, 114, 148, 195, 222, 240, 267, 290, 317, 329, 347, 355, 418, 437, 492, 543, 660, 732, 740, 748], "permittivity_that_each_adds": [0.09, 0.01, 0.02, 0.02, 0.0, 0.04, 0.0, 0.1, 0.02, 0.54, 0.35, 0.0, 0.06, 0.02, 0.06, 0.11, 0.09, 0.02, 0.05, 0.08, 0.06], "other_optical_frequencies_cm-1": [69, 72, 91, 102, 138, 174, 224, 255, 267, 299, 352, 361, 364, 410, 414, 437, 544, 667, 736, 741, 766], "highest_polar_longitudinal_frequency_cm-1": 783}, "ground_state": {"method": "r²SCAN+rVV10", "program": "dft", "energy_above_hull_meV_per_atom": 46, "magnetic_order": "none"}, "notes_on_the_results": {"notes": ["The least direct gap is only 0.99 eV in r²SCAN+rVV10, whose gaps are usually too narrow, so the electronic permittivity and the figures that grow with it may be too large. In our tests r²SCAN's ε∞ was 7% above measurement in GaAs, but 29% in Cu₂O, whose band edge has d states.", "Of the 1.75 that the ions add to the mean permittivity, 0.54 comes from the vibration at 317 cm⁻¹ (kinetic energy 65% F and 34% As) and 0.35 from that at 329 cm⁻¹ (64% F and 35% As). The lowest vibration that adds 0.1 or more is at 267 cm⁻¹ (73% F, 13% As and 13% Pd), and adds 0.10. The polar vibrations' mean frequency, weighted by what each adds and taken over inverse squares, is 228 cm⁻¹.", "The lowest optical vibration's kinetic energy is 69% F and 31% As, and the highest one's 79% F and 21% As.", "The structure's symmetry forbids piezoelectricity.", "The remaining notes are on the crystal's structure and ground state.", "The crystal lies 46 meV per atom above another structure of this formula, one from our own calculations in space group P-1 too, with much the same sites but 4% smaller in volume.", "In our tests on compounds of Rh, Ir, Pd, Pt or Au with oxygen or a halogen, so narrow a gap in r²SCAN+rVV10 was typically 45 to 65% narrower than HSE06's, which may itself be too wide."]}, "run_times": {"this_property": ["r²SCAN+rVV10 finite-difference Γ-point phonons with their ground state (15 atoms, 120 k-points): 2.9 min on 16 vCPUs (AMD EPYC).", "r²SCAN DFPT permittivity and Born charges with their ground state (15 atoms, 120 k-points, further k-points of its own for the field's response): 37 s on 16 vCPUs (Intel Xeon).", "Together these used 56 vCPU-minutes."]}}